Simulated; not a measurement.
{"formula": "Sr3Zn2In3", "space_group": "Cmcm", "property": "orbital make-up of the electronic states", "method": {"name": "r²SCAN, with Löwdin's projections of the states", "program": "our DFT code", "known_error": "In our tests on 61 crystals, our DFT code and VASP agreed within 0.05 eV on a centre and 1 point on a share nine times in ten, but another choice of orbitals often changes a share by 10 to 60% of itself, and typically moves a centre by 0.1 eV, or by 0.3 for an early metal's d and 0.7 for a metal's p."}, "notes": ["Our DFT code projects the states on free atoms' orbitals, made orthogonal by Löwdin's method, and our own script averages over energy, so counts and shares are approximate.", "A shell's centre is the mean energy of the middle 80% of its filled states, over all its element's atoms, and its marks are the means around their 10% and 90% points. Its count includes its share of the bonds, so a formally empty shell has one too.", "In our tests against measurement (in arXiv:1505.05245 and arXiv:2007.11150), r²SCAN put the d states of Zn and Cd 1.6 to 3.2 eV too high.", "Energies are from the Fermi level, and states are counted down to −17 eV. A shell may have gaps between its marks, so its centre is a mean and needn't be a level. Weight in a distant band can pull a mark far out, and the centre too.", "Densities of states are of both spins, and are converged to about 5%, except beside narrow peaks and in dips. Those at the Fermi level are averaged over about 0.1 eV, so beside a steep edge they take in its tail.", "The rest of the states lies in shells that aren't named, such as most elements' outer s, or in no orbital, as between the atoms. Most metals' empty p shells aren't projected on, so their neighbours' counts and shares take in part of that weight.", "The empty d shell of Sr is projected on for the shares, and not for the counts.", "The d shell of Sr is wide enough to take in part of the neighbours' states, so its weight at the Fermi level can be too high.", "These states are calculated without spin–orbit coupling, which would split In 5p."], "structure": {"cell": {"a": 4.803, "b": 11.713, "c": 16.413}, "sites": [["Sr", "4c", 0, 0.1222, 0.25], ["Sr", "8f", 0, 0.4072, 0.1067], ["Zn", "8f", 0, 0.297, 0.6004], ["In", "4c", 0, 0.8274, 0.25], ["In", "8f", 0, 0.1218, 0.0383]], "relaxed_in": "r²SCAN", "starting_structure": "a calculated one from the Alexandria database"}, "values": {"filled_shells": {"Zn 3d": {"electrons_per_atom": 10.0, "centre_eV": -7.16, "lower_mark_eV": -7.3, "upper_mark_eV": -7.1}, "In 5s": {"electrons_per_atom": 1.6, "centre_eV": -5.25, "lower_mark_eV": -7.3, "upper_mark_eV": -2.2}, "In 5p": {"electrons_per_atom": 3.1, "centre_eV": -1.48, "lower_mark_eV": -4.6, "upper_mark_eV": -0.2}}, "states_at_the_fermi_level_per_eV_per_atom": 0.68, "mean_states_per_eV_per_atom_in_ranges_from_the_fermi_level": {"−1.5 to 0 eV": 0.61, "−0.3 to 0 eV": 0.76, "0 to 0.3 eV": 0.49, "0 to 1.5 eV": 0.45}, "shares_at_the_fermi_level_percent": {"In 5p": 53, "Sr 4d": 35, "In 5s": 2, "the rest": 10}, "states_at_the_fermi_level_per_eV_per_atom_of_its_element": {"Sr 4d": 0.63, "Zn 3d": 0.011, "In 5s": 0.034, "In 5p": 0.96}}, "ground_state": {"method": "r²SCAN", "program": "our DFT code", "energy_above_hull_meV_per_atom": 23, "magnetic_order": "none"}, "notes_on_the_results": {"notes": ["Within 1.5 eV of the Fermi level the density of states, per eV and atom and averaged over about 0.1 eV, is highest (0.77) at −0.10 eV. It stays above half of that from −1.48 to +0.28 eV. Within 1.5 eV of the Fermi level it is lowest (0.27) at +0.85 eV."]}, "run_times": {"this_property": ["Our DFT code, r²SCAN single point with density of states, 2 runs (16 atoms, 192 k-points, 900-point k-mesh for the density of states): 71 s to 1.7 min each on 16 vCPUs (AMD EPYC).", "Of these, the runs added for the analysis of the shells (methods run: r²SCAN) used 27 vCPU-minutes.", "Of these, the runs added for the analysis of the Fermi level (methods run: r²SCAN) used 19 vCPU-minutes.", "A calculation may also rest on runs that weren't added for it."]}}